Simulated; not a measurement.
{"formula": "Fe3PtP4", "space_group": "Pm", "property": "Bader charges", "method": {"name": "r²SCAN, with Bader's analysis of the density", "program": "our DFT code", "known_error": "In our tests on over 100 crystals, our DFT code's and VASP's mean charges of an element differed by 0.01 e in the median, and by about 0.3 e at most, in perchlorates, where our DFT code's match a calculation with all the electrons."}, "notes": ["Sites are numbered by element in the order of the structure's list, and are given only where an element's atoms differ by 0.05 e or more.", "A Bader charge is not an oxidation state: in a salt it's usually smaller, and in an alloy it also counts how the atoms share the space.", "Our own script averages the atoms' charges, and gives any maximum of the density on a bond between two like atoms of a non-metal or metalloid to those atoms.", "Electrons between the atoms, as in an electride, count as an atom's unless the density has a maximum there.", "The values leave out spin–orbit coupling.", "The remaining notes are on the crystal's structure and ground state.", "r²SCAN puts the magnetic metals Cr, Fe and Co too low in energy beside many of their compounds, so one that has been made can seem unstable, most of all where that element is among its competing phases."], "caution": "The crystal's structure or ground state is in some doubt; see the notes after the results.", "values": {"mean_charges_e": {"Fe": 0.41, "Pt": -0.32, "P": -0.23}, "charges_of_unlike_sites_e": {"Fe1": 0.32, "Fe2": 0.47, "Fe3": 0.43, "P1": -0.22, "P2": -0.17, "P3": -0.32, "P4": -0.2}, "mean_basin_volumes_Å3": {"Fe": 9.4, "Pt": 16.0, "P": 13.3}}, "structure": {"cell": {"a": 5.154, "b": 3.306, "c": 5.715, "beta": 91.11}, "sites": [["Fe", "1a", 0, 0, 0], ["Fe", "1a", 0.4956, 0, 0.9162], ["Fe", "1b", 0.0027, 0.5, 0.3994], ["Pt", "1b", 0.5038, 0.5, 0.5085], ["P", "1a", 0.1633, 0, 0.6343], ["P", "1a", 0.7124, 0, 0.2672], ["P", "1b", 0.286, 0.5, 0.1133], ["P", "1b", 0.8265, 0.5, 0.7959]], "relaxed_in": "r²SCAN", "starting_structure": "a guess, made by putting other elements into another crystal's structure, and relaxing or resizing it with learned potentials"}, "ground_state": {"method": "r²SCAN", "program": "our DFT code", "energy_above_hull_meV_per_atom": 162, "magnetic_order": "ferromagnetic", "kind_of_order_is_decided_in_this_method": false}, "notes_on_the_results": {"notes": ["The remaining notes are on the crystal's structure and ground state.", "The magnetic order is undecided, since the lowest states are too close to rank with confidence. DFT often gives a metal weak moments that the real one lacks, so this one's may not be real."]}, "run_times": {"this_property": ["Our DFT code, r²SCAN single point with Bader charges (8 atoms, 924 k-points, spin-polarised): 86 s on 16 vCPUs (AMD EPYC)."]}}